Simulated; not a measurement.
{"formula": "La4PtAu3", "space_group": "Pmm2", "property": "plasma frequency and Fermi velocity", "method": {"name": "r²SCAN", "program": "The DFT code and BoltzTraP2 26.3.1", "known_error": "In our tests on 28 metals, its plasma frequencies missed the measured ones by 13% in the median and were mostly too high, most of all in the magnets Fe and FeSn, at 1.7 and 2.6 times the measured."}, "notes": ["BoltzTraP2 interpolated the bands from 441 irreducible k-points. The sums over the Fermi surface are at 300 K, without spin–orbit coupling. The plasma frequency is Drude's, unscreened. All electrons are taken to have one mean free path λ, which isn't calculated. Correlations that make electrons heavier are left out."], "structure": {"cell": {"a": 3.991, "b": 4.754, "c": 11.424}, "sites": [["La", "1a", 0, 0, 0], ["La", "1b", 0, 0.5, 0.2807], ["La", "1c", 0.5, 0, 0.5189], ["La", "1d", 0.5, 0.5, 0.7796], ["Pt", "1a", 0, 0, 0.7361], ["Au", "1b", 0, 0.5, 0.5571], ["Au", "1c", 0.5, 0, 0.2324], ["Au", "1d", 0.5, 0.5, 0.0572]], "relaxed_in": "r²SCAN", "starting_structure": "a calculated one from the Alexandria database"}, "values": {"plasma_frequency_eV": 4.11, "rms_fermi_velocity_1e5_m_per_s": 4.58, "resistivity_times_mean_free_path_1e-16_ohm_m2": 14.2, "lowest_plasma_frequency_eV": 3.78, "highest_plasma_frequency_eV": 4.41, "resistivity_times_mean_free_path_along_best_axis_1e-16_ohm_m2": 13.1, "resistivity_times_mean_free_path_along_worst_axis_1e-16_ohm_m2": 15.9}, "ground_state": {"method": "r²SCAN", "program": "dft", "energy_above_hull_meV_per_atom": 4, "magnetic_order": "none"}, "notes_on_the_results": {"notes": ["The plasma frequency is 4.41 eV along b, 4.11 along a and 3.78 along c, with a root mean square of 4.11. On their own k-mesh, these sums have 0.83 states per eV and atom at the Fermi level.", "The resistivity times λ is 13.1 × 10⁻¹⁶ Ω m² along b, 14.0 along a and 15.9 along c, with a harmonic mean of 14.2."]}, "run_times": {"this_property": ["r²SCAN single point with band energies (8 atoms, 210 k-points, bands at 72 k-points): 35 s on 4 vCPUs (AMD EPYC).", "r²SCAN single point with band energies, 4 runs (8 atoms, 210 k-points): from 17 s (bands at 180 k-points) to 54 s (bands at 320 k-points) on 16 vCPUs (AMD EPYC), summing to 2.1 min.", "BoltzTraP2, band interpolation and Boltzmann transport, 3 runs (8 atoms, 8 bands): from 5 s (180 irreducible k-points) to 6 s (441 irreducible k-points) on 4 vCPUs (AMD EPYC), summing to 17 s.", "Together these used 37 vCPU-minutes."]}}